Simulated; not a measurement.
{"formula": "NaBN2H6", "space_group": "P2_1/c", "property": "Bader charges", "method": {"name": "r²SCAN, with Bader's analysis of the density", "program": "our DFT code", "known_error": "In our tests on over 100 crystals, our DFT code's and VASP's mean charges of an element differed by 0.01 e in the median, and by about 0.3 e at most, in perchlorates, where our DFT code's match a calculation with all the electrons."}, "notes": ["Sites are numbered by element in the order of the structure's list, and are given only where an element's atoms differ by 0.05 e or more.", "A Bader charge is not an oxidation state: in a salt it's usually smaller, and in an alloy it also counts how the atoms share the space.", "Our own script averages the atoms' charges, and gives any maximum of the density on a bond between two like atoms of a non-metal or metalloid to those atoms.", "The remaining notes are on the crystal's structure and ground state.", "The gap in r²SCAN is typically 20 to 30% too narrow, by our tests."], "values": {"mean_charges_e": {"Na": 0.88, "B": 1.95, "N": -0.94, "H": -0.16}, "charges_of_unlike_sites_e": {"N1": -1.08, "N2": -0.79, "H1": -0.67, "H2": 0.35, "H3": -0.67, "H4": -0.68, "H5": 0.37, "H6": 0.35}, "mean_basin_volumes_Å3": {"Na": 9.7, "B": 2.9, "N": 14.4, "H": 8.0}}, "structure": {"cell": {"a": 5.032, "b": 7.804, "c": 10.152, "beta": 116.59}, "sites": [["Na", "4e", 0.1423, 0.0921, 0.3278], ["B", "4e", 0.1556, 0.737, 0.9589], ["N", "4e", 0.0693, 0.6936, 0.5756], ["N", "4e", 0.3103, 0.6005, 0.692], ["H", "4e", 0.0652, 0.1775, 0.6453], ["H", "4e", 0.0989, 0.1074, 0.9686], ["H", "4e", 0.2671, 0.6498, 0.4117], ["H", "4e", 0.3427, 0.6228, 0.0126], ["H", "4e", 0.4298, 0.6872, 0.7713], ["H", "4e", 0.452, 0.5575, 0.652]], "relaxed_in": "r²SCAN", "starting_structure": "a measured one from the Crystallography Open Database"}, "ground_state": {"method": "r²SCAN", "program": "our DFT code", "energy_above_hull_meV_per_atom": 218, "magnetic_order": "none"}, "run_times": {"this_property": ["Our DFT code, r²SCAN single point with Bader charges (40 atoms, 112 k-points): 13 s on 16 vCPUs (AMD EPYC)."]}}